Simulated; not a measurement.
{"formula": "Sr2CoFeO6", "space_group": "I4/mmm", "property": "band gap", "method": {"name": "HSE06, without phonons or spin–orbit coupling", "program": "dft", "known_error": "In our tests HSE06 and r²SCAN disagreed on which magnets are half-metals, as on Co₂MnSi and Co₂FeSi, and we have no test of one spin's gap against measurement."}, "notes": ["HSE06 exaggerates a metal's splitting of the spins, and can make a half-metal of one that really has no such gap, or no moments.", "The calculation keeps the crystal's symmetry, so it could miss a gap that needs orbitals or charges to order, or atoms to pair.", "The remaining notes are on the crystal's structure and ground state.", "r²SCAN+U can choose the wrong magnetic order, or give one to a crystal that really has none.", "With a U, an order of the d orbitals can distort a crystal far more than it really does."], "caution": "The crystal's structure or ground state is in some doubt; see the notes after the results.", "structure": {"cell": {"a": 5.492, "c": 7.559}, "sites": [["Sr", "4d", 0, 0.5, 0.25], ["Co", "2a", 0, 0, 0], ["Fe", "2b", 0, 0, 0.5], ["O", "4e", 0, 0, 0.2368], ["O", "8h", 0.2592, 0.2592, 0]], "relaxed_in": "r²SCAN+U (U = 2.3 eV on Co and 2.5 eV on Fe)", "starting_structure": "a calculated one from the Materials Project"}, "values": {"band_gap_eV": 0.0, "gap_of_one_spin_eV": 1.69, "sizes_of_the_largest_moments_within_atomic_spheres_μB": {"Fe": 3.25, "Co": 2.64, "O": 0.16}}, "ground_state": {"method": "r²SCAN+U", "program": "dft", "energy_above_hull_meV_per_atom": 32, "band_gap_eV": 0.0, "magnetic_order": "ferromagnetic"}, "notes_on_the_results": {"notes": ["It is a half-metal in HSE06: the minority spin has a gap of 1.69 eV, with the Fermi level about 0.4 eV above the gap's lower edge.", "In r²SCAN+U it isn't a half-metal.", "The remaining notes are on the crystal's structure and ground state.", "The crystal's relaxation began in space group Cm with 20 atoms in the primitive cell, and ended within 0.03 Å of the higher symmetry of space group I4/mmm.", "The crystal comes out as a metal with its U, which suits insulators: a U favours moments, and an order of charges or orbitals that would open a gap can be missed."]}, "run_times": {"this_property": ["HSE06 single point with band energies, 2 runs (10 atoms, 5×5×5 k-mesh, bands at 18 k-points, spin-polarised): 60 to 62 s each on 16 vCPUs (AMD EPYC).", "PBEsol+U single point, 2 runs (10 atoms, 3×3×3 k-mesh, spin-polarised): 7 to 10 s each on 4 vCPUs (AMD EPYC).", "PBEsol+U search for the lowest filling of the orbitals (10 atoms, 3×3×3 k-mesh, spin-polarised, light settings): 63 s on 4 vCPUs (AMD EPYC).", "Together these used 38 vCPU-minutes."]}}